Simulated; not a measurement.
{"formula": "BaVP", "space_group": "P4/nmm", "property": "magnetic ground state among collinear orders", "method": {"name": "r²SCAN+rVV10", "program": "dft", "known_error": "On metals of V to Ni other than oxides and halides in our tests, it told rightly whether a magnet has a net moment or is an antiferromagnet in 82 of 96, made strong magnets' net moments 14% too large on average, and gave moments to 13 of 22 that have no magnetic order. Its competing phases and elements may have used any of our builds. Put on one zero, their energies agreed within 0.13 meV per atom in nine of ten, but about one magnetic run in fifty ended in another state."}, "notes": ["The moments are spins alone, and a site's is that within a sphere whose radius is about 0.4 of its atom's shortest bond.", "Plain r²SCAN's moments in the antiferromagnetic metals that we tested were about right where the measured ones are large, but 1 to 2 μB too high where those are about 2 μB or less. Plain r²SCAN also gives moments, small or large, to many metals that have no magnetic order."], "caution": "Some of these results are doubtful; see the notes after them.", "values": {"magnetic_order": "antiferromagnetic", "kind_of_order_is_decided_in_this_method": true, "net_moment_μB_per_formula_unit": 0.0, "site_moments_μB": {"V": [1.22, -1.22]}, "list_of_orders": [{"order": "the ground state's order (spins opposed in all of the V–V pairs at 2.74 Å and none at 10.65 Å)", "energy_meV_per_magnetic_atom": -103}, {"order": "spins opposed in all of the V–V pairs at 2.74 Å and all at 10.65 Å", "energy_meV_per_magnetic_atom": -98}, {"order": "spins opposed in none of the V–V pairs at 2.74 Å and all at 10.65 Å (0.5 μB on V)", "energy_meV_per_magnetic_atom": -14.4}, {"order": "spins opposed in half of the V–V pairs at 2.74 Å and all at 10.65 Å (0.6 μB on V)", "energy_meV_per_magnetic_atom": -11.1}, {"order": "parallel spins (0.4 μB on V)", "energy_meV_per_magnetic_atom": 0}]}, "structure": {"origin_choice": 2, "cell": {"a": 3.879, "c": 10.648}, "sites": [["Ba", "2c", 0.25, 0.25, 0.2958], ["V", "2a", 0.75, 0.25, 0], ["P", "2c", 0.25, 0.25, 0.8608]], "relaxed_in": "r²SCAN+rVV10", "starting_structure": "a calculated one from the Alexandria database"}, "ground_state": {"method": "r²SCAN+rVV10", "program": "dft", "energy_above_hull_meV_per_atom": 92}, "notes_on_the_results": {"notes": ["By their coarse meshes of k-points, the list's energies can be several meV off.", "Spins are opposed in all of the V–V pairs at 2.74 Å and in none at 3.88 Å. The spins form alternating (100) layers, 1.9 Å apart. Only some starts reach its moments, and DFT often gives such a metal moments that the real one lacks, so this one's may not be real.", "This is the lowest state found from 18 collinear starts. The list's distances and energies, per V, are from rougher runs with fewer k-points, on one structure close to the final one. With the two compared states relaxed and with the full k-points, this state lies 82 meV per V below the state without moments. The list leaves out further states, from −6.1 up."]}}